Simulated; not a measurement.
{"formula": "PtBr", "space_group": "R-3m", "property": "spin–orbit splittings at the band edges", "method": {"name": "r²SCAN with spin–orbit coupling", "program": "dft", "known_error": "In our tests on 11 semiconductors with no atom heavier than tellurium, r²SCAN's split-off energies were typically 5% under the measured ones (in Carrier and Wei, arXiv:cond-mat/0403409), while its gaps are usually too narrow, and its spin splittings have had only one test against measurement (Sakano et al., arXiv:1205.3005)."}, "notes": ["The bands, and so the gap, were made self-consistent with spin–orbit coupling, with no atom moved.", "The crystal has an inversion, which with time reversal keeps every level twofold, so no band's spins are split.", "Coordinates of k are in the reciprocal axes of the conventional cell."], "caution": "The crystal's structure or ground state is in some doubt; see the notes after the results.", "structure": {"cell": {"a": 3.694, "c": 22.352}, "sites": [["Pt", "6c", 0, 0, 0.1342], ["Br", "6c", 0, 0, 0.4025]], "relaxed_in": "r²SCAN+rVV10", "starting_structure": "a calculated one from the Alexandria database"}, "values": {"r²SCAN_gap_without_the_coupling_eV": 0.8, "r²SCAN_gap_with_the_coupling_eV": 0.8, "valence_top_at": "zone-boundary point k = (0, 0, 1.5)", "conduction_bottom_at": "near k = (0.21, 0.21, 1.5)", "valence_spin_splitting_meV": 0, "valence_spin_splitting_coefficient_α_eV_Å": 0, "conduction_spin_splitting_meV": 0, "conduction_spin_splitting_coefficient_α_eV_Å": 0}, "ground_state": {"method": "r²SCAN+rVV10", "program": "dft", "energy_above_hull_meV_per_atom": 0, "magnetic_order": "none"}, "notes_on_the_results": {"notes": ["Without the coupling, neither edge is a threefold level that lies clear of the other bands, so no split-off energy is given.", "The remaining notes are on the crystal's structure and ground state.", "In our tests on compounds of Rh, Ir, Pd, Pt or Au with oxygen or a halogen, so narrow a gap in r²SCAN+rVV10 was typically 45 to 65% narrower than HSE06's, which may itself be too wide."]}, "run_times": {"this_property": ["r²SCAN single point, 2 runs (4 atoms): 5 s (100 k-points) and 6 s (400 k-points) on 4 vCPUs (AMD EPYC).", "r²SCAN single point with band energies, 2 runs (4 atoms, 338 k-points): 6 s (bands at 11 k-points) and 11 s (bands at 156 k-points) on 4 vCPUs (AMD EPYC).", "r²SCAN+SOC single point with band energies (4 atoms, 200 k-points, with a search for the band edges over many further k-points): 6 s on 16 vCPUs (AMD EPYC).", "Together these used 3.5 vCPU-minutes."]}}